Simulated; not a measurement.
{"formula": "HoMnGe", "space_group": "Pnma", "property": "relaxed structure and formation energy", "method": {"name": "r²SCAN", "program": "our DFT code", "known_error": "On magnetic metals in our tests, it missed measured formation enthalpies by 0.08 eV per atom and volumes by 2% on average. Its competing phases and elements may have used one too. Put on one zero, their energies agreed within 0.13 meV per atom in nine of ten, but about one magnetic run in fifty ended in another state."}, "notes": ["A learned potential took the relaxation's first steps, and DFT finished it. No distortion of lower symmetry was looked for, except any that an order of spins or orbitals brings, so the crystal may be unstable against one.", "The hull is built from a list of measured and predicted phases of these elements, in the same method. Most of those were relaxed by a learned potential and then loosely by DFT, which in a few left the potential's cell as it was.", "The states at the Fermi level are averaged over about 0.1 eV.", "Our list of phases has no other structure of this formula, so none was compared.", "Ho is calculated as trivalent, with its 4f electrons held in the core, so their moment and levels are left out. Its PAW file is pslibrary's, regenerated with an added f projector that was set by agreement with VASP.", "Holding 4f in the core leaves false steps in formation energy from one lanthanide to the next. The energy above the hull mostly cancels these steps. A frozen 4f shell overstates the lanthanides' contraction. In our r²SCAN tests against measured cells, insulators' volumes were typically 2% too large with Pr or Nd and 1 to 2% too small with Dy to Tm, against 0.5% too large with Y, La or Lu.", "A non-collinear magnetic order, of which none was calculated, may be lower.", "r²SCAN can give a metal moments that are too large, or that the real one lacks, and can choose the wrong order.", "r²SCAN's large moments on Mn made several metals' volumes over 5% too large in our tests."], "values": {"formation_energy_eV_per_atom": -0.711, "energy_above_hull_meV_per_atom": 0, "band_gap_eV": 0.0, "states_at_fermi_level_per_eV_per_atom": 0.82, "unenhanced_sommerfeld_coefficient_mJ_per_K2_per_mol_of_atoms": 1.93, "density_g_per_cm3": 8.3, "volume_Å3_per_atom": 19.5, "magnetic_order_without_4f_moments": "antiferromagnetic", "kind_of_order_is_decided_in_this_method": true, "net_moment_without_4f_moments_μB_per_formula_unit": 0.0, "dimensions_of_bonding": 3, "is_polar": false, "nearest_neighbours_Å": {"Mn–Ge": 2.6, "Ho–Ge": 2.96}, "neighbours": {"Ho": "5 Ge (2 at 2.96, 2 at 2.98 and 1 at 3.00 Å), 6 Mn at 3.15 to 3.32 Å and 4 Ho (2 at 3.61 and 2 at 3.67 Å)", "Mn": "4 Ge (2 at 2.60, 1 at 2.63 and 1 at 2.75 Å), 2 Mn at 3.04 Å and 6 Ho at 3.15 to 3.32 Å", "Ge": "4 Mn (2 at 2.60, 1 at 2.63 and 1 at 2.75 Å) and 5 Ho (2 at 2.96, 2 at 2.98 and 1 at 3.00 Å)"}, "lowest_mixture_of_other_formulas": [{"formula": "Ho2MnGe2", "space_group": "C2/m", "share_of_atoms": 0.833, "formation_energy_eV_per_atom": -0.832, "structure_is_by_analogy": true}, {"formula": "Mn", "share_of_atoms": 0.167}], "energy_above_that_mixture_meV_per_atom": -18}, "measured": ["Measured at an unlisted temperature: a = 7.006 Å, b = 4.091 Å and c = 8.104 Å (Klosek et al., Journal of Magnetism and Magnetic Materials 256, 69, 2003; COD 1533953). The relaxed volume is 0.8% larger. In the measured cell, the relaxed fractional coordinates put every atom within 0.09 Å of its measured place.", "Measured: volume 19.36 Å³/atom (diffraction)."], "structure": {"cell": {"a": 6.995, "b": 4.121, "c": 8.119}, "sites": [["Ho", "4c", 0.0236, 0.25, 0.1816], ["Mn", "4c", 0.1423, 0.25, 0.5618], ["Ge", "4c", 0.2723, 0.25, 0.8809]], "relaxed_in": "r²SCAN", "before_relaxation": {"source": "a measured one from the Crystallography Open Database", "space_group": "Pnma", "cell": {"a": 7.006, "b": 4.091, "c": 8.104}, "sites": [["Ho", "4c", 0.033, 0.25, 0.181], ["Mn", "4c", 0.134, 0.25, 0.569], ["Ge", "4c", 0.262, 0.25, 0.881]]}}, "notes_on_the_results": {"notes": ["The formation energy is relative to hcp Ho (taken without spin, though weak 5d moments would lower it by about 20 meV per atom), antiferromagnetic δ-Mn (lower in r²SCAN than its usual form) and diamond Ge.", "The relaxed crystal is itself among the listed phases, one from the Materials Project, and the Materials Project or the COD lists a sample in its space group."]}, "run_times": {"relaxation_and_ground_state": ["The learned potential PET-OMat, first guess at the structure, which DFT may not use (12 atoms): 6 s on 4 vCPUs (Intel Xeon).", "Our DFT code, r²SCAN single point (12 atoms, 54 k-points, spin-polarised): 23 s on 4 vCPUs (AMD EPYC).", "Our DFT code, r²SCAN single point, 17 runs (spin-polarised): from 13 s (12 atoms, 180 k-points, light settings) to 61 s (12 atoms, 360 k-points) on 16 vCPUs (AMD EPYC), summing to 7.4 min.", "Our DFT code, r²SCAN relaxation, 5 runs (spin-polarised, 6 steps): from 26 s to 64 s (both of those: 12 atoms, 168 k-points) on 16 vCPUs (AMD EPYC), summing to 4.1 min.", "Our DFT code, r²SCAN single point with band energies (12 atoms, 360 k-points, bands at 184 k-points, spin-polarised): 76 s on 16 vCPUs (AMD EPYC).", "Together these used 3.4 vCPU-hours."]}}